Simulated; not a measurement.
{"formula": "Ag2TaF8", "space_group": "C2/m", "property": "lattice thermal conductivity", "of": {"temperature_K": 300}, "method": {"name": "harmonic phonons by finite displacements in r²SCAN+rVV10", "program": "Our DFT code for the forces and phonopy 4.13 for the interpolation, with our own scripts for the force constants and sums", "known_error": "In our tests of r²SCAN, 11 of 136 crystals with a measured structure had an imaginary mode, and in 7 crystals whose lowest mode was at 20i to 73i cm⁻¹, VASP's lay within 9 cm⁻¹ of it."}, "notes": ["The electrons are smeared by 0.15 eV, which weakens any anomaly that comes from the Fermi surface.", "The k-points can move a metal's low modes far: in our tests a denser mesh raised one by half in one metal, and made a large imaginary one real in another.", "The spectrum is that of this magnetic state, and weak moments that the real metal lacks could hide an instability.", "Wavevectors q are in the reciprocal axes of the conventional cell.", "The values leave out spin–orbit coupling.", "The remaining notes are on the crystal's structure and ground state.", "Without a U, r²SCAN+rVV10 can turn an insulating oxide or halide with moments into a metal.", "r²SCAN+rVV10 can give a metal moments that are too large, or that the real one lacks, and can choose the wrong order."], "caution": "Some of these results are doubtful; see the notes after them.", "structure": {"cell": {"a": 9.529, "b": 7.672, "c": 4.452, "beta": 104.98}, "sites": [["Ag", "4i", 0.3638, 0, 0.6791], ["Ta", "2a", 0, 0, 0], ["F", "4i", 0.1257, 0, 0.7311], ["F", "4i", 0.3922, 0, 0.1993], ["F", "8j", 0.1191, 0.1776, 0.2368]], "relaxed_in": "r²SCAN+rVV10", "starting_structure": "a calculated one from the Alexandria database"}, "values": {"conductivity_W_per_m_K": null}, "ground_state": {"method": "r²SCAN+rVV10", "program": "our DFT code", "energy_above_hull_meV_per_atom": 41, "magnetic_order": "ferromagnetic", "kind_of_order_is_decided_in_this_method": false}, "notes_on_the_results": {"notes": ["No conductivity was calculated, since the Boltzmann equation needs every phonon to be real.", "There are imaginary modes at 3 of the 6 wavevectors that were calculated. The lowest calculated mode is 61i cm⁻¹ at q = (0, 0, 1/2). It has 100% of its kinetic energy on F. F moves furthest. So in r²SCAN the crystal would distort at 0 K, but that functional can invent such a mode in a magnetic metal. In our test it gave a stable ferromagnet (hcp Co) a mode of about 250i cm⁻¹ in two codes, where PBEsol has a real one at 266 cm⁻¹.", "The remaining notes are on the crystal's structure and ground state.", "The magnetic order is undecided, since the lowest states are too close to rank with confidence.", "The ground state's Fermi level lies about 0.5 eV below a gap of about 2.8 eV, with 1 hole between them for every 11 atoms."]}, "run_times": {"this_property": ["Our DFT code, r²SCAN+rVV10 single point, 122 runs (spin-polarised): from 20 s (11 atoms, 480 k-points) to 3.1 min (22 atoms, 560 k-points) on 16 vCPUs (AMD EPYC), summing to 2.6 h.", "phonopy, phonon spectrum and thermal properties from given force constants (11 atoms): 2 s on 4 vCPUs (AMD EPYC).", "phonopy, phonon density of states from given force constants (11 atoms): 2 s on 4 vCPUs (AMD EPYC).", "Together these used 42 vCPU-hours."]}}